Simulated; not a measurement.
{"formula": "Bi2Cu2O2SeS", "space_group": "P4mm", "property": "dielectric response", "method": {"name": "r²SCAN perturbation theory, at 0 K", "program": "dft", "known_error": "In our tests of r²SCAN on salts of Pb or Bi, without spin–orbit coupling, the static permittivity was typically 17% from the measured one and up to 68% (12 crystals), and the electronic permittivity was typically 26% too low where it was over 10 (6 crystals)."}, "notes": ["r²SCAN can greatly overstate the polar distortion of a salt of Pb or Bi, and the frequencies and the static permittivity may then be well off.", "Our six compounds of Cu had electronic permittivities 15 to 38% too high.", "The indices and the reflectance, at normal incidence, hold well below the gap and above the vibrations, and the polarisability is by Clausius and Mossotti's relation. A single permittivity is a mean over directions, and the single index and the reflectance follow from the mean electronic permittivity. The principal indices are listed lowest first, and the birefringence is their spread.", "Tensors have x along a and y in the plane of a and b, and a Born tensor is that of the atom at its site's listed position, with a row for each direction of the field. An element's sites are numbered in the structure's order.", "The listed frequencies are harmonic, at Γ and transverse, with each degenerate set given once. Stability away from Γ wasn't calculated.", "The static permittivity is for a cell that keeps its shape, so it leaves out any part from a piezoelectric strain.", "The remaining notes are on the crystal's structure and ground state.", "The ground state's two gaps alone don't show whether spin–orbit coupling has inverted the bands.", "r²SCAN puts Cu's and Ag's filled d levels too high, so such a compound's gap is typically 0.6 to 1.1 eV too narrow, and can close.", "With spin–orbit coupling a gap in r²SCAN is usually too narrow, unless the bands are inverted, so it needn't be nearer the real one than the gap without."], "caution": "Some of these results are doubtful; see the notes after them.", "values": {"static_permittivity": 104, "electronic_permittivity": 11.8, "ionic_permittivity": 92.2, "refractive_index": 3.43, "principal_refractive_indices": [3.272, 3.505, 3.505], "birefringence": 0.233, "reflectance_below_the_gap": 0.301, "electronic_polarisability_Å3_per_formula_unit": 25.0, "static_permittivity_tensor": [[137, 0, 0], [0, 137, 0], [0, 0, 37.5]], "electronic_permittivity_tensor": [[12.3, 0, 0], [0, 12.3, 0], [0, 0, 10.7]], "born_charges_e": [{"site": "Bi1", "mean": 5.94, "tensor": [[5.86, 0, 0], [0, 5.86, 0], [0, 0, 6.1]]}, {"site": "Bi2", "mean": 6.11, "tensor": [[6.36, 0, 0], [0, 6.36, 0], [0, 0, 5.62]]}, {"site": "Cu", "mean": 1.04, "tensor": [[1.16, 0, 0], [0, 1.11, 0], [0, 0, 0.83]]}, {"site": "O", "mean": -4.04, "tensor": [[-3.85, 0, 0], [0, -4.1, 0], [0, 0, -4.16]]}, {"site": "Se", "mean": -3.1, "tensor": [[-3.44, 0, 0], [0, -3.44, 0], [0, 0, -2.43]]}, {"site": "S", "mean": -2.95, "tensor": [[-3.11, 0, 0], [0, -3.11, 0], [0, 0, -2.63]]}], "infrared_active_frequencies_cm-1": [40, 62, 75, 81, 86, 138, 157, 205, 235, 265, 424, 430], "permittivity_that_each_adds": [54.5, 3.23, 2.29, 4.52, 15.0, 2.33, 0.14, 3.82, 0.67, 4.33, 1.28, 0.0], "other_optical_frequencies_cm-1": [94, 360], "highest_polar_longitudinal_frequency_cm-1": 504}, "structure": {"cell": {"a": 3.891, "c": 8.831}, "sites": [["Bi", "1a", 0, 0, 0], ["Bi", "1b", 0.5, 0.5, 0.2859], ["Cu", "2c", 0.5, 0, 0.6604], ["O", "2c", 0.5, 0, 0.1394], ["Se", "1a", 0, 0, 0.4735], ["S", "1b", 0.5, 0.5, 0.8097]], "relaxed_in": "r²SCAN", "starting_structure": "a calculated one from the Open Quantum Materials Database"}, "ground_state": {"method": "r²SCAN", "program": "dft", "energy_above_hull_meV_per_atom": 0, "magnetic_order": "none"}, "notes_on_the_results": {"notes": ["The least direct gap is only 0.77 eV in r²SCAN, whose gaps are usually too narrow, and spin–orbit coupling is left out, so the electronic permittivity and the figures that follow from it may be far off.", "Of the 92.2 that the ions add to the mean permittivity, 54.5 comes from the vibration at 40 cm⁻¹ (kinetic energy 36% Bi, 35% Cu, 17% Se and 11% S) and 15.0 from that at 86 cm⁻¹ (59% Se and 36% Cu). The polar vibrations' mean frequency, weighted by what each adds and taken over inverse squares, is 50 cm⁻¹.", "The lowest optical vibration's kinetic energy is 36% Bi, 35% Cu, 17% Se and 11% S, and the highest one's 100% O.", "Spin–orbit coupling more than halves the gap in r²SCAN, so these values, which leave it out, may be far off."]}, "run_times": {"this_property": ["r²SCAN DFPT Γ-point phonons, permittivity and Born charges with their ground state (8 atoms, 294 k-points, further k-points of its own for the field's response): 65 s on 16 vCPUs (AMD EPYC).", "r²SCAN DFPT Γ-point phonons with their ground state (8 atoms, 1,152 k-points): 90 s on 16 vCPUs (AMD EPYC).", "Together these used 41 vCPU-minutes."]}}